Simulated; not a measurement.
{"formula": "Zn2MnO3", "space_group": "Cc", "property": "band gap and magnetic moments under pressure", "method": {"name": "r²SCAN+U (U = 1.7 eV on Mn), from cells of slightly less and more volume with the shape and atoms relaxed, at 0 K", "program": "dft", "known_error": "In our tests of r²SCAN on nine mostly stiff crystals without moments, the gap's dE/d ln V was on average 1.0 eV from the measured one and its dE/dP 7 meV per GPa, though a soft crystal's error per GPa can be many times that, and those tests say nothing of a magnet's slopes."}, "notes": ["The remaining notes are on the crystal's structure and ground state.", "In our tests on oxides of divalent Mn or Ni, the gap in r²SCAN with a U was mostly too narrow, by up to 1.8 eV.", "r²SCAN+U can choose the wrong magnetic order, or give one to a crystal that really has none."], "caution": "Some of these results are doubtful; see the notes after them.", "structure": {"cell": {"a": 5.656, "b": 9.817, "c": 5.626, "beta": 109.21}, "sites": [["Zn", "4a", 0.0001, 0.0839, -0.0004], ["Zn", "4a", 0, 0.247, 0.5], ["Mn", "4a", 0.0005, 0.4172, 0.9979], ["O", "4a", 0.115, 0.0819, 0.371], ["O", "4a", 0.13, 0.2447, 0.8721], ["O", "4a", 0.1317, 0.4099, 0.3817]], "relaxed_in": "r²SCAN+U (U = 1.7 eV on Mn)", "starting_structure": "a calculated one from the Alexandria database"}, "values": {"gap_slope_with_pressure_meV_per_GPa": 2.3, "gap_slope_with_log_volume_eV": -0.32, "least_direct_gap_slope_with_log_volume_eV": -0.32, "log_moment_slope_with_log_volume": 0.09, "hydrostatic_bulk_modulus_GPa": 139}, "ground_state": {"method": "r²SCAN+U", "program": "dft", "energy_above_hull_meV_per_atom": 19, "band_gap_eV": 0.84, "magnetic_order": "antiferromagnetic"}, "notes_on_the_results": {"notes": ["With 2% less and more volume (steps of 0.02 in ln V), and the shape and atoms relaxed, in the same magnetic order, the pressure changes by +2.90 and −2.66 GPa, which is a bulk modulus of 139 GPa. Each 1% of volume changes a by 0.33%, b by 0.32% and c by 0.36%, and the angles too.", "The r²SCAN+U gap changes by +6 meV when squeezed and by −7 meV when stretched, so dE/d ln V is −0.32 eV and dE/dP is 2.3 meV per GPa.", "The gap stays direct, so the least direct gap has nearly the same slope.", "The integral of the spin density's size, which is 0.81 μB per atom, changes by −0.19% when squeezed and by +0.18% when stretched, so d ln m/d ln V is 0.09.", "A slope of under 1 eV in the volume is within the method's error, so even its sign is unsure."]}, "run_times": {"this_property": ["r²SCAN+U relaxation in a fixed cell, 7 runs (12 atoms, 294 k-points, spin-polarised): from 39 s (2 steps) to 2.0 min (4 steps) on 16 vCPUs, summing to 7.6 min.", "r²SCAN+U single point with band energies, 3 runs (12 atoms, 294 k-points, spin-polarised): from 34 s (bands at 124 k-points) to 38 s (bands at 126 k-points) on 16 vCPUs (AMD EPYC), summing to 1.8 min.", "Together these used 2.5 vCPU-hours."]}}